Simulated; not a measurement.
{"formula": "Ba2AlMoO6", "space_group": "C2/m", "property": "relaxed structure and formation energy", "method": {"name": "r²SCAN+U (U = 2.7 eV on Mo)", "program": "dft", "known_error": "On oxides and halides with a U in our tests, it missed measured formation enthalpies by 0.03 eV per atom and volumes by 1% on average. Its competing phases and elements may have used any of our builds. Put on one zero, their energies agreed within 0.13 meV per atom in nine of ten, but about one magnetic run in fifty ended in another state."}, "notes": ["A learned potential took the relaxation's first steps, and DFT finished it. No distortion of lower symmetry was looked for, except any that an order of spins or orbitals brings, so the crystal may be unstable against one.", "The hull is built from a list of measured and predicted phases of these elements, in the same method. Most of those were relaxed by a learned potential and then loosely by DFT, which in a few left the potential's cell as it was.", "The energies of the metals with a U, and of O₂, F₂ and Cl₂, each have a shift that is fitted to measured formation enthalpies.", "A label such as Ba1 counts that element's sites, in the structure's order.", "The formation energy is relative to bcc Ba, fcc Al, Mo's fitted energy and O₂'s fitted energy.", "Our list of phases has no other structure of this formula, so none was compared.", "Its gap is called direct or indirect in the zone of the magnetic cell, which is twice as large as the crystal's primitive cell and folds its bands.", "The gap in r²SCAN+U may be too narrow, but a U on Mo or W can also open a gap in a crystal that is really a metal.", "r²SCAN+U can choose the wrong magnetic order, or give one to a crystal that really has none.", "A U can give moments to a compound with one d electron that really has none, as it does the metal SrVO₃, and VO₂, whose ions really pair.", "With a U, an order of the d orbitals can distort a crystal far more than it really does."], "caution": "Some of these results are doubtful; see the notes after them.", "structure": {"cell": {"a": 10, "b": 5.674, "c": 9.868, "beta": 107.46}, "sites": [["Ba", "4i", 0.1273, 0, 0.382], ["Ba", "4i", 0.2845, 0, 0.8501], ["Al", "4i", 0.3917, 0, 0.2116], ["Mo", "2a", 0, 0, 0], ["Mo", "2d", 0, 0.5, 0.5], ["O", "4i", 0.205, 0, 0.1128], ["O", "4i", 0.3715, 0, 0.6073], ["O", "8j", 0.0402, 0.2552, 0.8808], ["O", "8j", 0.1157, 0.2766, 0.6458]], "relaxed_in": "r²SCAN+U (U = 2.7 eV on Mo)", "before_relaxation": {"source": "a calculated one from the Alexandria database", "space_group": "R-3m", "cell": {"a": 5.83, "c": 28.419}, "sites": [["Ba", "6c", 0, 0, 0.1247], ["Ba", "6c", 0, 0, 0.2862], ["Al", "6c", 0, 0, 0.4038], ["Mo", "3a", 0, 0, 0], ["Mo", "3b", 0, 0, 0.5], ["O", "18h", 0.1506, 0.8494, 0.4574], ["O", "18h", 0.1624, 0.8376, 0.625]]}}, "values": {"formation_energy_eV_per_atom": -2.893, "energy_above_hull_meV_per_atom": 70, "band_gap_eV": 1.26, "gap_is_direct": false, "least_direct_gap_eV": 1.29, "density_g_per_cm3": 6.14, "volume_Å3_per_atom": 13.35, "magnetic_order": "antiferromagnetic", "kind_of_order_is_decided_in_this_method": true, "net_moment_μB_per_formula_unit": 0.0, "dimensions_of_bonding": 3, "is_polar": false, "nearest_neighbours_Å": {"Al–O": 1.83, "Mo–O": 1.89, "Ba–O": 2.71}, "neighbours": {"Ba1": "12 O at 2.77 to 3.07 Å [BaO₁₂ anticuboctahedron]", "Ba2": "12 O at 2.71 to 3.04 Å [BaO₁₂ cuboctahedron]", "Al": "6 O (5 at 1.83 to 1.91 and 1 at 2.50 Å)", "Mo1": "6 O (4 at 1.98 and 2 at 2.02 Å) [MoO₆ octahedron, angles 86 to 94°]", "Mo2": "6 O (2 at 1.89 and 4 at 2.00 Å) [MoO₆ octahedron, angles 78 to 102°]", "O1, O3 and O4": "1 Al at 1.83 to 1.91 Å, 1 Mo at 1.98 to 2.02 Å (Al–O–Mo 88 to 179°) and 4 Ba at 2.71 to 3.07 Å", "O2": "1 Mo at 1.89 Å, 1 Al at 2.50 Å and 4 Ba (1 at 2.77, 1 at 2.78 and 2 at 2.84 Å)"}, "shortest_distances_of_other_pairs_Å": {"Al–Mo": 2.72, "Ba–Al": 3.3, "Ba–Mo": 3.45, "Ba–Ba": 3.91}, "lowest_mixture_of_other_formulas": [{"formula": "Ba2MoO5", "space_group": "Pna2_1", "share_of_atoms": 0.4, "formation_energy_eV_per_atom": -2.771, "structure_is_by_analogy": true}, {"formula": "BaAl2O4", "space_group": "P6_3", "share_of_atoms": 0.35, "formation_energy_eV_per_atom": -3.411, "structure_is_from": "the Materials Project"}, {"formula": "BaMoO3", "space_group": "P4/mmm", "share_of_atoms": 0.25, "formation_energy_eV_per_atom": -2.641, "structure_is_by_analogy": true}], "energy_above_that_mixture_meV_per_atom": 70}, "notes_on_the_results": {"notes": ["The crystal's relaxation began in space group R-3m with 20 atoms in the primitive cell, and didn't keep that symmetry.", "Through its 12 O, Ba1 shares faces with 7 Ba, 3 Al and 4 Mo, and corners with 9 Ba and 3 Al. Through its 12 O, Ba2 shares faces with 7 Ba, 4 Al and 3 Mo, and corners with 9 Ba and 3 Mo. Through its 6 O, Al shares faces with 7 Ba and 1 Mo, and corners with 3 Ba and 3 Mo. Through its 6 O, Mo1 shares faces with 8 Ba, and corners with 6 Al. Through its 6 O, Mo2 shares faces with 6 Ba and 2 Al, and corners with 6 Ba.", "Occupations of the d shells' natural orbitals, out of 1 for each spin, with U = 2.7 eV on Mo: Mo1, majority 0.98, 0.39 × 2, 0.34 × 2 and minority 0.37, 0.36, 0.31, 0.30, 0.24; Mo2, majority 0.98, 0.42, 0.39, 0.36, 0.35 and minority 0.39, 0.38, 0.31 × 2, 0.21.", "The electrons with a U may settle in several states, and this is the lowest that a search found in this cell. The orbitals with a U have less symmetry than the starting structure, and the atoms were free to follow."]}, "run_times": {"relaxation_and_ground_state": ["The learned potential PET-MAD, first guess at the structure, which DFT may not use (20 atoms): 10 s on 4 vCPUs (Intel Xeon).", "r²SCAN+U single point, 11 runs (20 atoms): from 11 s (32 k-points, light settings) to 39 s (32 k-points, spin-polarised) on 4 vCPUs, summing to 3.4 min.", "r²SCAN+U single point, 28 runs (spin-polarised): from 9 s (20 atoms, 128 k-points, light settings) to 64 s (40 atoms, 100 k-points) on 16 vCPUs, summing to 11 min.", "r²SCAN+U search for the lowest filling of the orbitals, 2 runs (20 atoms, spin-polarised, light settings): 2.3 min (15 k-points) and 7.9 min (16 k-points) on 4 vCPUs (AMD EPYC).", "r²SCAN+U search for the lowest filling of the orbitals (40 atoms, 8 k-points, spin-polarised, light settings): 13 s on 16 vCPUs (AMD EPYC).", "r²SCAN+U relaxation, 3 runs (spin-polarised): from 14 s (20 atoms, 108 k-points, 6 steps) to 68 s (40 atoms, 36 k-points, 15 steps) on 16 vCPUs (AMD EPYC), summing to 2.2 min.", "r²SCAN+U single point with band energies, 2 runs (40 atoms, 96 k-points, spin-polarised): 82 s (bands at 36 k-points) and 1.8 min (bands at 80 k-points) on 16 vCPUs (AMD EPYC).", "Together these used 5.4 vCPU-hours."]}}